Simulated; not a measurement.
{"formula": "SrRhSbO6", "space_group": "P312", "property": "electric field gradients and quadrupole couplings", "method": {"name": "r²SCAN", "program": "dft", "known_error": "In our tests on 74 crystals, none a known magnet or with a U, 83 quadrupole couplings lay typically 10% from the measured ones, but small ones can be far off, and in four salts with nearly degenerate d orbitals Fe's Mössbauer splittings were mostly 1.6 to 3 times too large."}, "notes": ["The gradients are for atoms at rest. Vzz is the tensor's principal value of largest size. A coupling is the size of eQVzz/h, for the isotope's tabulated quadrupole moment Q (Stone, IAEA, INDC(NDS)-0833, 2021).", "Spin–orbit coupling is left out, which can move the gradients at and beside Sb. In our tests it moved some heavy elements' by next to nothing, and Bi's in Bi₂Se₃ by over half.", "The gradients are those of the magnetic state, whose order, uneven filling of the orbitals or slight distortion can give a site a gradient or an asymmetry that the structure's symmetry forbids. Where it makes a site's atoms differ, the largest is given. An NQR line leaves out the hyperfine field of that order, which would split it.", "The remaining notes are on the crystal's structure and ground state.", "The ground state's two gaps alone don't show whether spin–orbit coupling has inverted the bands.", "The magnetic orders were compared without spin–orbit coupling, which is strong on Rh, and can change which is lowest.", "r²SCAN can choose the wrong magnetic order, or give one to a crystal that really has none."], "caution": "Some of these results are doubtful; see the notes after them.", "values": {"sites": {"Sr": {"Vzz_1e21_V_per_m2": -3.67, "asymmetry": 0.0, "isotope": "87Sr", "quadrupole_coupling_size_MHz": 27.1, "highest_NQR_line_MHz": 4.51}, "Rh": {"Vzz_1e21_V_per_m2": -15.9, "asymmetry": 0.0}, "Sb": {"Vzz_1e21_V_per_m2": 4.96, "asymmetry": 0.0, "Vzz_axis": "along c", "isotope": "121Sb", "quadrupole_coupling_size_MHz": 65.1, "highest_NQR_line_MHz": 19.5}, "O": {"Vzz_1e21_V_per_m2": 7.45, "asymmetry": 0.93, "isotope": "17O", "quadrupole_coupling_size_MHz": 4.61, "highest_NQR_line_MHz": 1.23}}}, "structure": {"cell": {"a": 5.234, "c": 5.391}, "sites": [["Sr", "1a", 0, 0, 0], ["Rh", "1d", "1/3", "2/3", 0.5], ["Sb", "1f", "2/3", "1/3", 0.5], ["O", "6l", 0.0049, 0.3805, 0.2962]], "relaxed_in": "r²SCAN", "starting_structure": "a calculated one from the Alexandria database"}, "ground_state": {"method": "r²SCAN", "program": "dft", "energy_above_hull_meV_per_atom": 82, "magnetic_order": "antiferromagnetic"}, "notes_on_the_results": {"notes": ["By Löwdin's projections, Sb's p orbital along the axis of Vzz holds 0.56 electrons, and the two across it 0.59 each on average. These counts move charge from anions to cations, so they compare only between sites with like neighbours, and to about 0.03 electron. In our tests an imbalance of under 0.2 electron followed the gradient poorly.", "Where the asymmetry is near 1, Vzz's sign and axis say little.", "The remaining notes are on the crystal's structure and ground state.", "Without a U, the gap in r²SCAN of a compound with moments on an open d shell can be several times too narrow."]}, "run_times": {"this_property": ["r²SCAN single point with electric field gradients (18 atoms, 500 k-points, spin-polarised): 28 s on 16 vCPUs (AMD EPYC).", "r²SCAN single point (18 atoms, 500 k-points, spin-polarised): 56 s on 16 vCPUs (Intel Xeon).", "Together these used 22 vCPU-minutes."]}}